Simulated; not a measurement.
{"formula": "RbLiPaTe4", "space_group": "P2_1/m", "property": "relaxed structure and formation energy", "method": {"name": "r²SCAN+rVV10", "program": "dft", "known_error": "On compounds of Pa to Cm in our tests, with or without rVV10, it missed over 50 measured formation enthalpies by 0.07 to 0.08 eV per atom and 147 volumes by 2.2% on average. Its competing phases and elements may have used any of our builds. Put on one zero, their energies agreed within 0.13 meV per atom in nine of ten, but about one magnetic run in fifty ended in another state."}, "notes": ["A learned potential took the relaxation's first steps, and DFT finished it. No distortion of lower symmetry was looked for, except any that an order of spins or orbitals brings, so the crystal may be unstable against one.", "The values with spin–orbit coupling rest on a further run, with no atom moved. All the others leave it out. With Pa to Cm we haven't tested the coupling's effect on the formation energy against measurement, and it can differ much between functionals and between programs.", "The hull is built from a list of measured and predicted phases of these elements, in the same method. Most of those were relaxed by a learned potential and then loosely by DFT, which in a few left the potential's cell as it was.", "In our tests the cohesive energies of Th to Cm missed by up to 1 eV per atom.", "The states at the Fermi level are averaged over about 0.1 eV.", "A label such as Te1 counts that element's sites, in the structure's order.", "The formation energy is relative to bcc Rb, bcc Li, tetragonal Pa and trigonal Te.", "Our list of phases has no other structure of this formula, so none was compared.", "Few compounds of Pa have been made, so a missing competing phase is likelier than usual.", "Protactinium has no stable isotope, so this crystal is radioactive."], "structure": {"cell": {"a": 7.648, "b": 6.271, "c": 10.08, "beta": 109.87}, "sites": [["Rb", "2e", 0.2261, 0.25, 0.0535], ["Li", "2e", 0.7419, 0.25, 0.6896], ["Pa", "2e", 0.2714, 0.25, 0.5631], ["Te", "2e", 0.5398, 0.25, 0.852], ["Te", "2e", 0.5618, 0.25, 0.4136], ["Te", "4f", 0.0257, 0.5092, 0.6988]], "relaxed_in": "r²SCAN+rVV10", "before_relaxation": {"source": "a calculated one from the Alexandria database", "space_group": "P2_1/m", "cell": {"a": 7.773, "b": 6.251, "c": 10.496, "beta": 108.83}, "sites": [["Rb", "2e", 0.2424, 0.25, 0.0524], ["Li", "2e", 0.7351, 0.25, 0.6824], ["Pa", "2e", 0.271, 0.25, 0.5582], ["Te", "2e", 0.527, 0.25, 0.8361], ["Te", "2e", 0.5651, 0.25, 0.4167], ["Te", "4f", 0.0216, 0.5072, 0.6914]]}}, "values": {"formation_energy_eV_per_atom": -1.018, "energy_above_hull_meV_per_atom": 57, "cohesive_energy_eV_per_atom": 3.78, "band_gap_eV": 0.0, "states_at_fermi_level_per_eV_per_atom": 0.15, "unenhanced_sommerfeld_coefficient_mJ_per_K2_per_mol_of_atoms": 0.36, "density_g_per_cm3": 6.09, "volume_Å3_per_atom": 32.48, "magnetic_order": "none", "formation_energy_with_spin_orbit_eV_per_atom": -1.03, "band_gap_with_spin_orbit_eV": 0.0, "states_at_fermi_level_with_spin_orbit_per_eV_per_atom": 0.24, "dimensions_of_bonding": 3, "is_polar": false, "nearest_neighbours_Å": {"Li–Te": 2.61, "Pa–Te": 2.94, "Rb–Te": 3.58}, "neighbours": {"Rb": "8 Te at 3.58 to 3.94 Å", "Li": "4 Te (1 at 2.61, 1 at 2.65 and 2 at 2.69 Å) and 1 Pa at 3.38 Å [LiTe₄, with angles of 74, 99, 117 and 129°]", "Pa": "8 Te at 2.94 to 3.36 Å and 1 Li at 3.38 Å", "Te1": "1 Li at 2.61 Å, 1 Pa at 2.94 Å and 3 Rb (2 at 3.58 and 1 at 3.63 Å)", "Te2": "1 Li at 2.65 Å, 3 Pa (1 at 3.08 and 2 at 3.36 Å) and 1 Rb at 3.66 Å", "Te3": "1 Li at 2.69 Å, 1 Te at 3.02 Å, 2 Pa at 3.13 and 3.21 Å and 2 Rb at 3.75 and 3.94 Å"}, "lowest_mixture_of_other_formulas": [{"formula": "Rb2Li2PaTe4", "space_group": "C2/m", "share_of_atoms": 0.321, "formation_energy_eV_per_atom": -1.259, "structure_is_from": "Alexandria"}, {"formula": "RbPa2Te5", "space_group": "I4/mcm", "share_of_atoms": 0.286, "formation_energy_eV_per_atom": -1.136, "structure_is_from": "Alexandria"}, {"formula": "RbPaTe6", "space_group": "P2_1/c", "share_of_atoms": 0.286, "formation_energy_eV_per_atom": -0.77, "structure_is_by_analogy": true}, {"formula": "Li2Te", "space_group": "Fm-3m", "share_of_atoms": 0.107, "formation_energy_eV_per_atom": -1.178, "structure_is_from": "the Materials Project"}], "energy_above_that_mixture_meV_per_atom": 57}, "notes_on_the_results": {"notes": ["Through its 4 Te, Li shares edges with 4 Pa. Through its 8 Te, Pa shares edges with 4 Li and 4 Pa, and corners with 2 Pa. That count leaves out Rb.", "No lower state came from starting with parallel or opposed spins.", "Its electrons could fill whole bands, but these overlap the next by at least 1.34 eV. DFT can miss strong correlation in the 5f bands of protactinium, so the real states at the Fermi level may be quite different."]}, "run_times": {"relaxation_and_ground_state": ["The learned potential PET-MAD, first guess at the structure, which DFT may not use (14 atoms): 10 s on 4 vCPUs (AMD EPYC).", "r²SCAN+rVV10 single point (14 atoms, 24 k-points, spin-polarised): 45 s on 4 vCPUs (Intel Xeon).", "r²SCAN+rVV10 single point, 11 runs: from 5 s (14 atoms, 96 k-points, light settings) to 40 s (28 atoms, 48 k-points, spin-polarised, light settings) on 16 vCPUs, summing to 3.3 min.", "r²SCAN+rVV10 relaxation (14 atoms, 72 k-points, 7 steps): 30 s on 16 vCPUs (Intel Xeon).", "r²SCAN+rVV10 single point with band energies (14 atoms, 96 k-points, bands at 180 k-points): 13 s on 16 vCPUs (AMD EPYC).", "r²SCAN+rVV10 single point with density of states (14 atoms, 50 k-points, 400-point k-mesh for the density of states): 26 s on 16 vCPUs (Intel Xeon).", "r²SCAN+rVV10+SOC single point with density of states (14 atoms, 50 k-points, 400-point k-mesh for the density of states): 1.8 min on 16 vCPUs (Intel Xeon).", "Together these used 1.7 vCPU-hours."]}}